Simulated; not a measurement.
{"formula": "Li2MoO3", "space_group": "C2/m", "property": "magnetic ground state among collinear orders", "method": {"name": "r²SCAN+U (U = 2.7 eV on Mo)", "program": "dft", "known_error": "On oxides and halides with a U in our tests, it told rightly whether a magnet has a net moment or is an antiferromagnet in 158 of 184, missed measured ordered moments by 0.3 μB on average, and gave an order to 10 of 11 that really have none. Its competing phases and elements may have used any of our builds. Put on one zero, their energies agreed within 0.13 meV per atom in nine of ten, but about one magnetic run in fifty ended in another state."}, "notes": ["The moments are spins alone, and a site's is that within a sphere whose radius is about 0.4 of its atom's shortest bond. That holds only a third to three quarters of a 4d or 5d ion's spin.", "The gap in r²SCAN+U may be too narrow, but a U on Mo or W can also open a gap in a crystal that is really a metal."], "caution": "Some of these results are doubtful; see the notes after them.", "structure": {"cell": {"a": 5.159, "b": 8.881, "c": 5.217, "beta": 110.19}, "sites": [["Li", "2a", 0, 0, 0], ["Li", "2d", 0, 0.5, 0.5], ["Li", "4g", 0, 0.3437, 0], ["Mo", "4h", 0, 0.1751, 0.5], ["O", "4i", 0.2283, 0, 0.725], ["O", "8j", 0.2448, 0.3264, 0.744]], "relaxed_in": "r²SCAN+U (U = 2.7 eV on Mo)", "starting_structure": "a calculated one from the Materials Project"}, "values": {"magnetic_order": "antiferromagnetic", "kind_of_order_is_decided_in_this_method": true, "net_moment_μB_per_formula_unit": 0.0, "site_moments_μB": {"Mo": [1.01, -1.01]}, "list_of_orders": [{"order": "the ground state's order (spins opposed in all of the Mo–Mo pairs at 2.90 Å, all at 3.11 Å, none at 5.13 Å and all at 5.22 Å)", "energy_meV_per_magnetic_atom": -0.4}, {"order": "spins opposed in all of the Mo–Mo pairs at 2.90 Å, all at 3.11 Å, 1/3 at 5.13 Å and none at 5.22 Å", "energy_meV_per_magnetic_atom": 0}, {"order": "spins opposed in all of the Mo–Mo pairs at 2.90 Å, none at 3.11 Å, 2/3 at 5.13 Å and all at 5.22 Å", "energy_meV_per_magnetic_atom": 14.1}, {"order": "spins opposed in all of the Mo–Mo pairs at 2.90 Å, none at 3.11 Å, all at 5.13 Å and none at 5.22 Å", "energy_meV_per_magnetic_atom": 14.8}]}, "ground_state": {"method": "r²SCAN+U", "program": "dft", "energy_above_hull_meV_per_atom": 11}, "notes_on_the_results": {"notes": ["By their coarse meshes of k-points, the list's energies can be several meV off.", "The crystal's relaxation began in space group P-1 with 12 atoms in the primitive cell, and ended within 0.03 Å of the higher symmetry of space group C2/m.", "Spins are opposed in all of the Mo–Mo pairs at 2.90 Å and in all at 3.11 Å.", "This is the lowest state found from 13 collinear starts. The list's distances and energies, per Mo, are from rougher runs with fewer k-points, on the structure relaxed from parallel spins. With the two compared states relaxed and with the full k-points, this state lies 0.4 meV per Mo below the state that parallel spins led to. Some spins of a parallel start turned over by themselves, so there is no relaxed parallel state to compare with. The list leaves out further states, from +109 up.", "The electrons with a U may settle in several states, and this is the lowest that a search found in this cell. A run that starts from free atoms' orbitals, with high parallel spins, ends instead in another insulating state. That lies 11 meV per atom above the lowest state that a search of the orbitals finds, with both on a starting guess that a learned potential had relaxed and DFT hadn't.", "A U works against bonds between atoms of Mo or W, and favours moments in their place. In our tests the U stretched the Mo–Mo pairs of four halides 0.6 to 0.7 Å beyond their measured lengths, which r²SCAN alone missed by 0.2 to 0.3. It stretched two other crystals' by 0.2, and left several as they were. In this crystal, atoms of Mo or W have moments, and their polyhedra share edges or faces. Not all such neighbours really bond. But if these do, their moments, their couplings and the gap may be false, and a form with shorter bonds may be more stable. An oxide may also seem much more stable than it is: of 36 with such moments, the U lowered the energy above the hull in 28, and by over 100 meV per atom in 11."]}}